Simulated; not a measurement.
{"formula": "FeIrCl6", "space_group": "P-31c", "property": "refractive index and optical absorption", "method": {"name": "r²SCAN+U+rVV10 by independent particles, moved to HSE06's gap, without excitons, local fields, phonons or spin–orbit coupling", "program": "dft", "known_error": "We have no test on magnets, and in our tests on 54 other crystals with direct gaps over 1.2 eV, it missed the refractive index measured below the gap by 3% on average."}, "notes": ["In a magnet one shift for all transitions is crude, and those within an ion's own shell, which colour many such crystals, are missing. Local fields would lower the index and the absorption most for light polarised perpendicular to its layers. In our tests on four layered semiconductors, that index less the one within the layers was 0.2 to 0.6 too high, so a large birefringence may be half the real one, and a small one many times too small or of the wrong sign. If p, d or f levels of Ir form a band edge, spin–orbit coupling mixes them, which can brighten a weak or forbidden transition, though not one that parity forbids.", "The onsets share the error of HSE06's gap. In our tests on 44 magnetic insulators of 3d metals, HSE06 missed the measured gap, mostly an edge of absorption, by 0.7 eV on average, and was usually too wide.", "Coordinates of k are in the reciprocal axes of the conventional cell.", "The remaining notes are on the crystal's structure and ground state.", "In our tests on five chlorides and bromides, the gap in r²SCAN with a U was up to 1.5 eV too narrow.", "With spin–orbit coupling a gap in r²SCAN+U+rVV10 is usually too narrow, so it needn't be nearer the real one than the gap without.", "r²SCAN+U+rVV10 can choose the wrong magnetic order, or give one to a crystal that really has none."], "caution": "Some of these results are doubtful; see the notes after them.", "structure": {"cell": {"a": 6.015, "c": 11.417}, "sites": [["Fe", "2a", 0, 0, 0.25], ["Ir", "2c", "1/3", "2/3", 0.25], ["Cl", "12i", 0.0201, 0.3398, 0.1325]], "relaxed_in": "r²SCAN+U+rVV10 (U = 2.5 eV on Fe)", "starting_structure": "a calculated one, made by putting other elements into a structure from the Materials Project or the Crystallography Open Database and relaxing it with the learned potential PET-OMat"}, "values": {"refractive_index_at_long_wavelengths": 2.22, "electronic_permittivity": 4.94, "refractive_index_at_589_nm": 3.06, "refractive_index_at_589_nm_by_polarisation": {"across c": 3.27, "along c": 2.59}, "birefringence_at_long_wavelengths": 0.176, "birefringence_at_589_nm": 0.683, "abbe_number": null, "onset_of_direct_absorption_at_1_per_μm_eV": 2.04, "onset_above_band_gap_eV": 0.06, "onset_of_direct_absorption_at_10_per_μm_eV": 2.11, "direct_absorption_at_589_nm_per_μm": 9.7, "efficiency_of_an_ideal_solar_cell_0.5_μm_thick_by_direct_absorption_percent": 18.7}, "ground_state": {"method": "r²SCAN+U+rVV10", "program": "dft", "energy_above_hull_meV_per_atom": 0, "magnetic_order": "antiferromagnetic"}, "notes_on_the_results": {"notes": ["Every transition is moved up by 0.78 eV, which makes the least direct gap 2.03 eV, as in HSE06. The band gap in HSE06 is 1.97 eV, and without phonons nothing is absorbed between the two.", "The transition across r²SCAN+U+rVV10's least direct gap, at a point near k = (0.49, −0.01, 0.23), is forbidden or nearly so: its Kane energy 2|p|²/m is under 0.01 eV. No transition at that point up to 3.0 eV higher has a mean Kane energy of 1 eV. But absorption is strong just above that gap, so the transition across the least direct gap doesn't describe the edge.", "The polarisations' onsets lie close together: their spread, from where one reaches 1 per μm to where all do, is 0.02 eV.", "Up to 9 eV, the mean ε₂, smoothed by 0.1 eV, has 6 peaks, of which the lowest in energy and the most prominent are 3.7 at 2.3 eV, 3.8 at 3.9 eV, 5.3 at 5.5 eV and 4.2 at 6.9 eV.", "Light of 589 nm lies above the direct gap, so the index there is the real part of a complex one, which we haven't tested and which can change fast with the wavelength. The mean index doesn't rise from 656 nm to 486, where it is 2.54 and 1.92, so it has no Abbe number.", "Sunlight (AM1.5G) offers 15.2 mA/cm² above the band gap of 1.97 eV, of which a film 500 nm thick on a mirror, with no reflection at its front, absorbs 12.2 by direct transitions. With only the radiative loss of a perfect absorber with that gap, a film's efficiency would be 18.7%.", "Spin–orbit coupling, which is left out, narrows the band gap by an estimated 0.16 eV, and may move the onsets by as much. The absorption at 589 nm could then be much stronger."]}, "run_times": {"this_property": ["HSE06 single point with band energies (16 atoms, 32 k-points, bands at 2 k-points, spin-polarised): 75 s on 16 vCPUs (AMD EPYC).", "r²SCAN+U+rVV10 single point with independent-particle optics (16 atoms, 144 k-points, 162 bands, k·p interpolation between the k-points, spin-polarised): 64 s on 16 vCPUs (Intel Xeon).", "r²SCAN+U+rVV10 single point with independent-particle optics (16 atoms, 144 k-points, 1 k-point for the optics, 44 empty bands, spin-polarised): 41 s on 16 vCPUs (AMD EPYC).", "Together these used 48 vCPU-minutes."]}}